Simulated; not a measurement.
{"formula": "AgP15", "space_group": "P-1", "property": "point defect", "of": {"defect": "Ag vacancy"}, "method": {"name": "r²SCAN+rVV10 supercell at one k-point, searched from several starting structures in PBEsol, corrected for its size, and set against HSE06's band edges", "program": "VASP 6.6.1, with our DFT code for the band edges and the permittivity, and pydefect 0.10.1 for the correction", "known_error": "This sort of defect wasn't checked systematically, but donors' levels deeper than 0.1 eV were 0.4 eV from measured ones on average, and anion vacancies' 0.6 eV; formation energies were 0.5 eV off for Schottky and Frenkel pairs, nearly all in halides, and a like calculation of neutral oxygen vacancies was 0.8 eV off."}, "notes": ["Charges from +3 to −1 were calculated, in a supercell of 64 atoms whose images lie 9.7 Å apart. There, at one k-point, VASP relaxed 14 defect structures with PBEsol, and then, with r²SCAN+rVV10, the best at each charge that the defect held. A relaxation stops, often at its first step in the second functional, once it is predicted to gain under 4 meV more in the first or 8 meV in the second, and that gain is counted. One that runs out of steps may have up to 50 meV left. The size correction (after Kumagai and Oba) uses a static permittivity of 8.7 to 13.1 by axis.", "The remaining notes are on the crystal's structure and ground state.", "The gap in r²SCAN+rVV10 is typically 20 to 30% too narrow, by our tests."], "structure": {"cell": {"a": 6.986, "b": 8.995, "c": 11.19, "alpha": 100.17, "beta": 99.12, "gamma": 106.04}, "sites": [["Ag", "2i", 0.1678, 0.2754, 0.5006], ["P", "2i", 0.0398, 0.8372, 0.3475], ["P", "2i", 0.0568, 0.4525, 0.2275], ["P", "2i", 0.1099, 0.2362, 0.8538], ["P", "2i", 0.1206, 0.6519, 0.6434], ["P", "2i", 0.1682, 0.8271, 0.0722], ["P", "2i", 0.1813, 0.4949, 0.9027], ["P", "2i", 0.1966, 0.0773, 0.1479], ["P", "2i", 0.2446, 0.6856, 0.3464], ["P", "2i", 0.2684, 0.0797, 0.3506], ["P", "2i", 0.2797, 0.8825, 0.7758], ["P", "2i", 0.3667, 0.5488, 0.6286], ["P", "2i", 0.4111, 0.7758, 0.21], ["P", "2i", 0.459, 0.5674, 0.8262], ["P", "2i", 0.449, 0.9979, 0.651], ["P", "2i", 0.4857, 0.177, 0.095]], "relaxed_in": "r²SCAN+rVV10", "starting_structure": "a calculated one from the Materials Project"}, "values": {"host_band_gap_eV": 1.65, "stable_charges": [0, -1], "transition_levels": [{"charges": "0/-1", "above_valence_band_eV": 0.12, "below_conduction_band_eV": 1.52}], "formation_energy_with_fermi_level_at_valence_band_top_eV": {"0": 1.15, "-1": 1.27}, "formation_energy_with_fermi_level_in_mid_gap_eV": 0.45, "growth_for_these_energies": {"favours_the_defect": "most", "chemical_potentials_from_elements_at_0_K_eV": {"Ag": -0.2}, "in_equilibrium_with": ["the phases into which the crystal would decompose, in its place", "elemental P"]}, "unpaired_electrons": {"0": 1, "-1": 0}}, "ground_state": {"method": "r²SCAN+rVV10", "program": "our DFT code", "energy_above_hull_meV_per_atom": 6, "magnetic_order": "none"}, "notes_on_the_results": {"notes": ["Aligned by the mean electrostatic potential, HSE06's valence-band top lies 0.28 eV below r²SCAN+rVV10's, and its conduction-band bottom 0.21 eV above r²SCAN+rVV10's, whose gap is 1.16 eV with the supercell's settings. Unless it is said below, a deep level stays put while those edges move, so its depth changes by that edge's shift.", "At a charge of 0 the hole has a wide orbital made of the band's own states, so that hole's energy is counted from the valence-band top, and moves with it from r²SCAN to HSE06.", "At a charge of 0, with one unpaired electron and 45% of the atoms' spin on one P, its 4 nearest P (at first 2.50 to 2.68 Å away) move by up to 0.2 Å inwards. At a charge of −1, its 4 nearest P (at first 2.50 to 2.68 Å away) move by up to 0.1 Å outwards and 0.2 Å inwards.", "These energies put the crystal 6 meV per atom above its competing phases, which is within the functional's error, so the chemical potentials are those at which those phases coexist.", "With the Fermi level less than 0.38 eV below the conduction-band bottom its energy is below zero, so it would form until it had pushed the Fermi level back."]}, "run_times": {"this_property": ["Our DFT code, r²SCAN single point (32 atoms, 18 k-points): 18 s on 4 vCPUs (Intel Xeon 6975P-C).", "Our DFT code, r²SCAN single point (32 atoms, 72 k-points): 4 s on one H100 GPU.", "Our DFT code, r²SCAN single point with band energies, 3 runs (32 atoms, 18 k-points): from 4 s (bands at 30 k-points) to 5 s (bands at 82 k-points) on one H100 GPU, summing to 14 s.", "Our DFT code, r²SCAN single point with band energies (32 atoms, 18 k-points, bands at 15 k-points): 47 s on 4 vCPUs (Intel Xeon 6975P-C).", "Our DFT code, r²SCAN single point with band energies, 2 runs (32 atoms): 8 s (18 k-points, bands at 15 k-points) and 19 s (30 k-points, bands at 4 k-points) on 16 vCPUs.", "Our DFT code, HSE06 single point with band energies (32 atoms, 18 k-points, bands at 4 k-points): 8.5 min on 32 vCPUs (Intel Xeon).", "Our DFT code, r²SCAN DFPT Γ-point phonons, permittivity and Born charges with their ground state (32 atoms, 48 k-points, 480-point k-mesh for the field's response in a reduced basis): 62 min on 32 vCPUs (AMD EPYC).", "pydefect, finite-size charge corrections, 13 runs: 2 to 4 s each on 4 vCPUs (Intel Xeon), summing to 39 s.", "Its runs, timed or not, include those on the perfect crystal, and any on an element, but not those behind its hull of competing phases."]}}